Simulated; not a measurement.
{"formula": "Ti2Nb6Ru", "space_group": "C2/m", "property": "plasma frequency and Fermi velocity", "method": {"name": "r²SCAN", "program": "The DFT code and BoltzTraP2 26.3.1", "known_error": "In our tests on 28 metals, its plasma frequencies missed the measured ones by 13% in the median and were mostly too high, most of all in the magnets Fe and FeSn, at 1.7 and 2.6 times the measured."}, "notes": ["BoltzTraP2 interpolated the bands from 2806 irreducible k-points. The sums over the Fermi surface are at 300 K, without spin–orbit coupling. The plasma frequency is Drude's, unscreened. All electrons are taken to have one mean free path λ, which isn't calculated. Correlations that make electrons heavier are left out."], "values": {"plasma_frequency_eV": 4.18, "rms_fermi_velocity_1e5_m_per_s": 3.22, "resistivity_times_mean_free_path_1e-16_ohm_m2": 9.89, "lowest_plasma_frequency_eV": 3.88, "highest_plasma_frequency_eV": 4.71, "resistivity_times_mean_free_path_along_best_axis_1e-16_ohm_m2": 8.12, "resistivity_times_mean_free_path_along_worst_axis_1e-16_ohm_m2": 12.0}, "structure": {"cell": {"a": 13.497, "b": 4.682, "c": 5.304, "beta": 112.86}, "sites": [["Ti", "4i", 0.1057, 0, 0.6879], ["Nb", "4i", 0.2213, 0, 0.3274], ["Nb", "4i", 0.3332, 0, 0.0007], ["Nb", "4i", 0.4473, 0, 0.6707], ["Ru", "2a", 0, 0, 0]], "relaxed_in": "r²SCAN", "starting_structure": "a calculated one from the Alexandria database"}, "ground_state": {"method": "r²SCAN", "program": "dft", "energy_above_hull_meV_per_atom": 70, "magnetic_order": "none"}, "notes_on_the_results": {"notes": ["The plasma frequency is 4.71 eV at 6° from a, 3.90 along b and 3.88 at 6° from the normal to the ab plane, with a root mean square of 4.18. On their own k-mesh, these sums have 1.11 states per eV and atom at the Fermi level.", "The resistivity times λ is 8.12 × 10⁻¹⁶ Ω m² at 9° from the normal to the bc plane, 10.3 along b and 12.0 at 9° from c, with a harmonic mean of 9.89."]}, "run_times": {"this_property": ["r²SCAN single point with band energies, 8 runs (9 atoms, 320 k-points): from 10 s (bands at 138 k-points) to 30 s (bands at 1,403 k-points) on 16 vCPUs, summing to 2.6 min.", "BoltzTraP2, band interpolation and Boltzmann transport, 4 runs (9 atoms, 8 bands): from 5 s (138 irreducible k-points) to 46 s (2,806 irreducible k-points) on 4 vCPUs (AMD EPYC), summing to 64 s.", "Together these used 46 vCPU-minutes."]}}